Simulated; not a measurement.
{"formula": "Ga5P3Se3", "space_group": "Pmm2", "property": "doping limits", "method": {"name": "r²SCAN supercells of the charged native defects, at one k-point, corrected for their size, and set against HSE06's band edges", "program": "VASP 6.6.1, with our DFT code for the band edges and the permittivity, and pydefect 0.10.1 for the correction", "known_error": "Where two crystals' limits differed by 0.75 eV or more, the one with the lower value had reached the higher measured carrier density in 26 of 26 p-type pairs, mostly against three oxides, and 36 of 47 n-type ones, and in wide gaps the limits can be too hopeful by 0.7 eV or more."}, "notes": ["The limits are from vacancies of Ga, P and Se; interstitial Ga, P and Se; the antisites Se on P, Se on Ga, P on Ga, Ga on Se, P on Se and Ga on P. Net charges are in brackets, with any spin. With its electrons paired, each is taken at its usual charges, or, if it has none, at growing charges of both signs, up to one that is too great for it, and beyond 4 only as far as its ions' full charges lead. Unpaired electrons are tried where one of those states has a level for them. A listed state needn't be the defect's stable one anywhere in the gap, and at a high charge may include carriers that the host traps beside it. The supercell has 55 atoms, and its images lie 9.5 Å apart. There, at one mean-value k-point, away from Γ, VASP relaxed 103 defect structures with PBEsol, and then, with r²SCAN, each defect's best at each charge that it held. A relaxation stops, often at its first step in the second functional, once it is predicted to gain under 4 meV more in the first or 8 meV in the second, and that gain is counted. One that runs out of steps may have up to 50 meV left. The size correction (after Kumagai and Oba) uses a static permittivity of 10.4 to 11.9 by axis.", "A limit is the Fermi level at which the first of these native defects costs nothing, and says nothing of whether a dopant dissolves or is shallow."], "values": {"host_band_gap_eV": 1.59, "p_type_limit_above_valence_band_eV": -0.12, "n_type_limit_below_conduction_band_eV": 0.22, "growth_for_these_limits": "the best for each doping"}, "structure": {"cell": {"a": 3.86, "b": 11.578, "c": 5.509}, "sites": [["Ga", "1a", 0, 0, 0], ["Ga", "2g", 0, 0.3365, 0.0084], ["Ga", "2h", 0.5, 0.1632, 0.4969], ["P", "1c", 0.5, 0, 0.7516], ["P", "2g", 0, 0.1667, 0.2493], ["Se", "1b", 0, 0.5, 0.2591], ["Se", "2h", 0.5, 0.3412, 0.7306]], "relaxed_in": "r²SCAN", "starting_structure": "a calculated one, made by putting other elements into a structure from the Materials Project or the Crystallography Open Database and relaxing it with the learned potential PET-OMat"}, "ground_state": {"method": "r²SCAN", "program": "our DFT code", "energy_above_hull_meV_per_atom": 6, "magnetic_order": "none"}, "notes_on_the_results": {"notes": ["Aligned by the mean electrostatic potential, HSE06's valence-band top lies 0.30 eV below r²SCAN's, and its conduction-band bottom 0.23 eV above r²SCAN's, whose gap is 1.06 eV with the supercell's settings. The chemical potentials are bounded by the crystal's competing phases, calculated in our DFT code with r²SCAN at 0 K. Any lower form of its own formula is ignored. These energies put the crystal 6 meV per atom above its competing phases of other formulas, which is within the functional's error, so it is taken as level with them, which narrows the chemical potentials' range or fixes them.", "p-type limit: −0.12 eV, counted from the valence-band top into the gap, and so inside the band. Only with the Fermi level there would Se on P (+) cost nothing. By HSE06's edges that is too near the edge to tell whether p-type doping is hindered. This is with chemical potentials, counted from the elements at 0 K, of −1.05 eV for Ga, 0.00 eV for P and −0.47 eV for Se, in equilibrium with elemental P, solid GaP from the Materials Project and solid Ga₂Se₃ from the Materials Project.", "In that growth, with the Fermi level at the valence-band top, the formation energies, in the order in which the donors would pin it, are 0.12 eV for Se on P (+), 0.55 eV for interstitial Ga (3+), 2.30 eV for interstitial P (3+), 1.69 eV for the Se vacancy (2+), 1.73 eV for interstitial Ga (2+, spin 1/2), 2.67 eV for Ga on Se (3+), 1.93 eV for interstitial P (2+, spin 1/2), 1.99 eV for P on Ga (2+), 2.13 eV for Ga on Se (2+, spin 1/2), 3.31 eV for the P vacancy (3+), 6.08 eV for Ga on Se (5+), 3.71 eV for Se on Ga (3+), 1.55 eV for Ga on Se (+), 1.65 eV for P on Ga (+, spin 1/2), 1.86 eV for the Se vacancy (+, spin 1/2), 2.01 eV for interstitial P (+), 2.12 eV for interstitial Ga (+), 2.54 eV for Se on Ga (+) and 3.70 eV for the P vacancy (+). Where a defect costs more at a greater charge, by these energies it never takes that charge with the Fermi level in the gap. Se on P (+) has 4 Ga at 2.52 to 2.55 Å, where P had 4 Ga at 2.37 Å.", "n-type limit: 0.22 eV, counted from the conduction-band bottom into the gap. With the Fermi level there, P on Se (−) costs nothing. By HSE06's edges that is too near the edge to tell whether n-type doping is hindered. This is with chemical potentials, counted from the elements at 0 K, of −0.66 eV for Ga, −0.39 eV for P and −0.73 eV for Se, in equilibrium with solid GaP from the Materials Project, solid Ga₂Se₃ from the Materials Project and solid Ga₇Se₁₀ (structure by analogy). The limit depends on how stable solid Ga₇Se₁₀ really is, for which only a predicted structure was used.", "In that growth, with the Fermi level at the conduction-band bottom, the formation energies, in the order in which the acceptors would pin it, are −0.22 eV for P on Se (−), −0.16 eV for the Ga vacancy (3−), 0.47 eV for the Se vacancy (2−), 0.66 eV for Ga on P (2−), 1.41 eV for the P vacancy (3−), 1.92 eV for the P vacancy (4−, spin 1/2), 0.64 eV for the Se vacancy (−, spin 1/2), 2.16 eV for Ga on Se (3−), 1.51 eV for the P vacancy (2−, spin 1/2), 3.53 eV for interstitial P (4−, spin 1/2), 1.87 eV for Ga on Se (2−, spin 1/2), 3.99 eV for interstitial P (3−), 1.47 eV for Ga on Se (−), 1.65 eV for the P vacancy (−), 3.32 eV for interstitial Se (2−) and 2.40 eV for interstitial P (−). Where a defect costs more at a greater charge, by these energies it never takes that charge with the Fermi level in the gap. P on Se (−) has 3 Ga at 2.32 Å, where Se had 3 Ga at 2.43 to 2.46 Å.", "The P vacancy (2+), Se on Ga (2+) and Ga on Se (4+) are left out, since each doesn't hold that charge here, and takes electrons from the valence band or from distant atoms. Interstitial Se (−) and interstitial P (2−) are left out, since each doesn't hold that charge here, and gives electrons to the conduction band or to distant atoms. Whether a defect holds a charge was tested only in PBEsol or r²SCAN, so a state that is left out might be held with the Fermi level between r²SCAN's band edge and HSE06's. Both limits lie beyond r²SCAN's own band edges, so such a state could pin the Fermi level sooner. A hole or an electron in a wide orbital that is made of a band's own states is taken to move with that band's edge from r²SCAN to HSE06. The formation energies above include that change, which is 0.61 eV for the P vacancy (+), 0.23 eV for interstitial Ga (2+, spin 1/2), 0.61 eV for Se on Ga (3+), 0.61 eV for P on Ga (2+) and 0.23 eV for Ga on Se (2−, spin 1/2).", "The remaining notes are on the crystal's structure and ground state.", "At its size, the gap in r²SCAN is typically 20 to 40% too narrow, by our tests, and can be under half the real one."]}, "run_times": {"this_property": ["Our DFT code, r²SCAN single point (11 atoms, 32 k-points): 10 s on 4 vCPUs (AMD EPYC).", "Our DFT code, HSE06 single point with band energies (11 atoms, 64 k-points, bands at 4 k-points): 1.8 min on 16 vCPUs (AMD EPYC).", "Our DFT code, r²SCAN single point with band energies (11 atoms, 72 k-points, bands at 4 k-points): 13 s on 4 vCPUs (AMD EPYC).", "Our DFT code, r²SCAN DFPT Γ-point phonons, permittivity and Born charges with their ground state (11 atoms, 100 k-points, 384-point k-mesh for the density and further k-points of its own for the field's response): 87 s on 16 vCPUs (AMD EPYC).", "pydefect, finite-size charge corrections, 139 runs: 2 to 4 s each on 4 vCPUs, summing to 4.9 min.", "Its runs, timed or not, include those on the perfect crystal, and any on an element, but not those behind its hull of competing phases."]}}